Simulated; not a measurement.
{"formula": "AgCu2TaSe4", "space_group": "P-42m", "property": "point defect", "of": {"defect": "Se vacancy"}, "method": {"name": "r²SCAN+rVV10 supercell at one k-point, searched from several starting structures in PBEsol, corrected for its size, and set against HSE06's band edges", "program": "VASP 6.6.1, with our DFT code for the band edges and the permittivity, and pydefect 0.10.1 for the correction", "known_error": "Seven anion vacancies' levels were 0.6 eV from measured ones on average; formation energies were 0.5 eV off for Schottky and Frenkel pairs, nearly all in halides, and a like calculation of neutral oxygen vacancies was 0.8 eV off."}, "notes": ["Charges from +2 to −2 were calculated, in a supercell of 48 atoms whose images lie 10.0 Å apart. There, at one mean-value k-point, away from Γ, VASP relaxed 13 defect structures with PBEsol, and then, with r²SCAN+rVV10, the best at each charge that the defect held. A relaxation stops, often at its first step in the second functional, once it is predicted to gain under 4 meV more in the first or 8 meV in the second, and that gain is counted. One that runs out of steps may have up to 50 meV left. The size correction (after Kumagai and Oba) uses a static permittivity of 6.1 to 6.7 by axis.", "The remaining notes are on the crystal's structure and ground state.", "r²SCAN+rVV10 puts Cu's and Ag's filled d levels too high, so such a compound's gap is typically 0.6 to 1.1 eV too narrow, and can close."], "caution": "Some of these results are doubtful; see the notes after them.", "structure": {"cell": {"a": 5.651, "c": 6.056}, "sites": [["Ag", "1a", 0, 0, 0], ["Cu", "2f", 0.5, 0, 0.5], ["Ta", "1c", 0, 0, 0.5], ["Se", "4n", 0.2555, 0.2555, 0.2748]], "relaxed_in": "r²SCAN+rVV10", "starting_structure": "a calculated one, made by putting other elements into a structure from the Materials Project or the Crystallography Open Database and relaxing it with the learned potential PET-OMat"}, "values": {"host_band_gap_eV": 2.31, "stable_charges": [1, 0, -1], "transition_levels": [{"charges": "+1/0", "above_valence_band_eV": 0.05, "below_conduction_band_eV": 2.26}, {"charges": "0/-1", "above_valence_band_eV": 1.88, "below_conduction_band_eV": 0.43}], "formation_energy_with_fermi_level_at_valence_band_top_eV": {"+1": 2.95, "0": 3.0, "-1": 4.89, "-2": 7.43}, "formation_energy_with_fermi_level_in_mid_gap_eV": 3.0, "growth_for_these_energies": {"favours_the_defect": "most", "chemical_potentials_from_elements_at_0_K_eV": {"Se": -0.37}, "in_equilibrium_with": ["elemental Ag", "solid Ag₂Se from the Materials Project"]}, "opposite_growth": {"chemical_potentials_from_elements_at_0_K_eV": {"Se": -0.05}, "in_equilibrium_with": ["solid Ag₂Se from the Materials Project", "solid AgSe₂ (structure by analogy)"], "adds_to_formation_energy_eV": 0.32}, "unpaired_electrons": {"+1": 1, "0": 0, "-1": 1}, "capture_of_a_carrier": {"charge_before": -1, "captures": "hole", "zero_phonon_line_eV": 1.88, "relaxation_energy_eV": 0.3, "mean_phonon_energy_meV": 15, "huang_rhys_factor": null, "classical_barrier_to_nonradiative_capture_eV": 2.08, "emission_peak_if_radiative_eV": 1.58, "emission_width_at_300_K_eV": 0.3}}, "ground_state": {"method": "r²SCAN+rVV10", "program": "our DFT code", "energy_above_hull_meV_per_atom": 0, "magnetic_order": "none"}, "notes_on_the_results": {"notes": ["Aligned by the mean electrostatic potential, HSE06's valence-band top lies 0.43 eV below r²SCAN+rVV10's, and its conduction-band bottom 0.21 eV above r²SCAN+rVV10's, whose gap is 1.68 eV with the supercell's settings. These values leave out spin–orbit coupling, which narrows the ground state's gap by 0.03 eV. Unless it is said below, a deep level stays put while those edges move, so its depth changes by that edge's shift.", "At a charge of +1, with one unpaired electron and 77% of the atoms' spin on one Ta, its 2 nearest Cu (at first 2.42 Å away) move about 0.25 Å outwards, its nearest Ta (at first 2.46 Å away) moves about 0.15 Å outwards, and its nearest Ag (at first 2.63 Å away) moves by under 0.05 Å on average. At a charge of 0, one Ag atom nearby moves 1.1 Å towards the site, and then has 1 Ta at 2.76 Å, 2 Cu at 2.92 Å and 3 Se at 2.92 to 3.04 Å. At a charge of −1, with one unpaired electron and 42% of the atoms' spin on one Ta, one Ag atom nearby moves 2.3 Å, into the empty site, and then has 2 Cu at 2.62 Å and 1 Ta at 2.73 Å.", "At a charge of −1 the defect can capture a hole from the valence-band top, which frees 1.88 eV. The atoms then move, by 13.4 amu^½ Å in mass-weighted distance, and give 0.30 eV to phonons, so the emission peaks at 1.58 eV. By the forces that set off that motion, the phonons' mean energy is 15 meV, and so the Huang–Rhys factor is 20. That makes the band 0.16 eV wide at half its height in the cold, and 0.30 eV at 300 K. The two states' parabolas cross 2.1 eV up, which is the classical barrier to capture without light. Any error in HSE06's gap passes into these energies. Stiff modes rule the phonons' mean energy, and far softer ones the atoms' motion, so that Huang–Rhys factor can't be trusted. In our tests in GaN, this method's emission peaks were 0.15 to 0.9 eV too low.", "These numbers aren't settled, and are only for information. With the Fermi level at the valence-band top, the formation energy came out at 3.44 eV at a charge of +2.", "The level (+1/0) lies inside r²SCAN's own valence band, and would leave the gap if it moved with that edge to HSE06's. The level (+1/0) lies so near the valence-band top that the charge +1 may not be stable. At a charge of −1 it has in effect become Ag on Se's site beside a vacancy of Ag. No barrier to that change was calculated, so a plain vacancy may persist, with other levels. Only the nearest neighbours are listed, so longer bonds may be left out."]}, "run_times": {"this_property": ["Our DFT code, r²SCAN single point, 2 runs (8 atoms): 6 s (48 k-points) and 15 s (192 k-points) on 4 vCPUs (AMD EPYC).", "Our DFT code, r²SCAN single point with band energies, 2 runs (8 atoms, 48 k-points): 6 s (bands at 13 k-points) and 16 s (bands at 41 k-points) on 4 vCPUs (AMD EPYC).", "Our DFT code, HSE06 single point with band energies (8 atoms, 54 k-points, bands at 8 k-points): 92 s on 16 vCPUs (Intel Xeon).", "Our DFT code, r²SCAN single point with band energies (8 atoms, 5×5×5 k-mesh, bands at 4 k-points): 7 s on 4 vCPUs (AMD EPYC).", "Our DFT code, r²SCAN DFPT Γ-point phonons, permittivity and Born charges with their ground state (8 atoms, 5×5×5 k-mesh, further k-points of its own for the field's response): 52 s on 16 vCPUs (Intel Xeon).", "pydefect, finite-size charge corrections, 15 runs: 2 s each on 4 vCPUs (AMD EPYC), summing to 30 s.", "Its runs, timed or not, include those on the perfect crystal, and any on an element, but not those behind its hull of competing phases."]}}